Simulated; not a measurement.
{"series": "adsorption of a growth species, as the face changes (reaction: InCH₃(g) → InCH₃*; crystal: InP; cover: none)", "what_changes": "the face", "about": "These values are gathered from the members' own records, and the series may have further members that aren't given here. A pair of members is compared in the methods that have both. The methods disagree on it if two put it in opposite orders, each by more than any stated margin, and it's otherwise too close to tell if one is within that margin. Signs are counted likewise. A percentage is null where the mean size is within the margin. Agreement between methods doesn't show that they're right.", "quantities": [{"quantity": "the adsorption energy, in eV", "methods_and_checks": ["Plane-wave PAW DFT on slabs in the DFT code, with no zero-point terms. A learned potential proposed the structures, r²SCAN+rVV10 converged them, and any other method is a single point on those. This sort of step hasn't been checked against measurements. Where 17 of our saddles' energies from the gas were set against experiments, mostly for small molecules on silicon and metals, r²SCAN+rVV10 was off by 0.38 eV on average (70% of their mean size), and too low in 16. On the same structures the error was 0.30 eV (55%) in rev-vdW-DF2, 0.28 eV (51%) in RPBE. RPBE has no dispersion term, so can put a state that dispersion binds, as it does a large adsorbed molecule, far too high. The methods' agreement is therefore also counted without it."], "members": [{"member": "(001)-2×4 with mixed dimers", "note": "Its own record lists a doubt.", "r²SCAN+rVV10": -1.65, "HSE06-D3(BJ)": -1.72, "rev-vdW-DF2": -1.37, "RPBE": -0.85, "ωB97M-V": -1.55}, {"member": "(110)", "r²SCAN+rVV10": -1.97, "HSE06-D3(BJ)": -2.01, "rev-vdW-DF2": -1.67, "RPBE": -1.14, "ωB97M-V": -1.73}, {"member": "(111)A-2×2", "r²SCAN+rVV10": -1.88, "HSE06-D3(BJ)": -1.98, "rev-vdW-DF2": -1.56, "RPBE": -0.99}], "agreement": {"margin": 0.03, "all methods but RPBE": {"on_each_member's_sign": {"agree": 3, "disagree": 0}, "on_each_pair's_order": {"agree": 2, "disagree": 0, "too_close_to_tell": 1}}, "all methods": {"on_each_member's_sign": {"agree": 3, "disagree": 0}, "on_each_pair's_order": {"agree": 2, "disagree": 0, "too_close_to_tell": 1}}, "HSE06-D3(BJ) against r²SCAN+rVV10": {"on_each_member's_sign": {"agree": 3, "disagree": 0}, "on_each_pair's_order": {"agree": 2, "disagree": 0, "too_close_to_tell": 1}, "mean_difference": -0.07, "mean_absolute_difference_as_percent_of_the_mean_size": 3.8, "mean_absolute_difference_in_changes_between_members_as_percent_of_their_mean_size": 18.8}, "rev-vdW-DF2 against r²SCAN+rVV10": {"on_each_member's_sign": {"agree": 3, "disagree": 0}, "on_each_pair's_order": {"agree": 3, "disagree": 0}, "mean_difference": 0.3, "mean_absolute_difference_as_percent_of_the_mean_size": 16.4, "mean_absolute_difference_in_changes_between_members_as_percent_of_their_mean_size": 12.5}, "ωB97M-V against r²SCAN+rVV10": {"on_each_member's_sign": {"agree": 2, "disagree": 0}, "on_each_pair's_order": {"agree": 1, "disagree": 0}, "mean_difference": 0.17, "mean_absolute_difference_as_percent_of_the_mean_size": 9.4, "mean_absolute_difference_in_changes_between_members_as_percent_of_their_mean_size": 43.8}, "RPBE against r²SCAN+rVV10": {"on_each_member's_sign": {"agree": 3, "disagree": 0}, "on_each_pair's_order": {"agree": 3, "disagree": 0}, "mean_difference": 0.84, "mean_absolute_difference_as_percent_of_the_mean_size": 45.8, "mean_absolute_difference_in_changes_between_members_as_percent_of_their_mean_size": 28.1}}}]}